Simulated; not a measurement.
{"formula": "SrAu4Ga4", "space_group": "P4_2/nmc", "property": "Bader charges", "method": {"name": "r²SCAN, with Bader's analysis of the density", "program": "our DFT code", "known_error": "In our tests on over 100 crystals, our DFT code's and VASP's mean charges of an element differed by 0.01 e in the median, and by about 0.3 e at most, in perchlorates, where our DFT code's match a calculation with all the electrons."}, "notes": ["A Bader charge is not an oxidation state: in a salt it's usually smaller, and in an alloy it also counts how the atoms share the space.", "Our own script averages the atoms' charges, and gives any maximum of the density on a bond between two like atoms of a non-metal or metalloid to those atoms.", "Electrons between the atoms, as in an electride, count as an atom's unless the density has a maximum there.", "The values leave out spin–orbit coupling."], "values": {"mean_charges_e": {"Sr": 1.5, "Au": -0.88, "Ga": 0.51}, "mean_basin_volumes_Å3": {"Sr": 20.1, "Au": 25.0, "Ga": 15.5}}, "structure": {"origin_choice": 2, "cell": {"a": 6.438, "c": 8.779}, "sites": [["Sr", "2a", 0.75, 0.25, 0.75], ["Au", "8g", 0.25, 0.0346, 0.5699], ["Ga", "8g", 0.25, 0.0203, 0.8656]], "relaxed_in": "r²SCAN", "starting_structure": "a calculated one from the Alexandria database"}, "ground_state": {"method": "r²SCAN", "program": "our DFT code", "energy_above_hull_meV_per_atom": 30, "magnetic_order": "none"}, "run_times": {"this_property": ["Our DFT code, r²SCAN single point with Bader charges (18 atoms, 256 k-points): 20 s on 16 vCPUs (AMD EPYC)."]}}